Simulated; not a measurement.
{"formula": "Ba3(VO)2(PO4)4", "space_group": "P-1", "property": "point defect", "of": {"defect": "F on O's site", "site": ["O", "2i", 0.2689, 0.6865, 0.9831]}, "method": {"name": "HSE06 supercell at one k-point, with the atoms held where r²SCAN left them after a search in PBEsol, and corrected for its size", "program": "VASP 6.6.1, with our DFT code for the band gap and the permittivities, and pydefect 0.10.1 for the correction"}, "notes": ["Only the nearest neighbours are listed, so longer bonds may be left out.", "In such a compound of V, HSE06's gap may be too wide as well as too narrow, and the levels' depths err with it.", "The remaining notes are on the crystal's structure and ground state.", "The gap in r²SCAN is typically 20 to 30% too narrow, by our tests."], "caution": "Some of these results are doubtful; see the notes after them.", "values": {"host_band_gap_eV": 3.22, "stable_charges": [1, 0], "further_charges_may_be_stable": true, "transition_levels": [{"charges": "+1/0", "above_valence_band_eV": 2.09, "below_conduction_band_eV": 1.13}]}, "structure": {"cell": {"a": 4.747, "b": 8.826, "c": 9.494, "alpha": 89.07, "beta": 77.82, "gamma": 79.05}, "sites": [["Ba", "1a", 0, 0, 0], ["Ba", "2i", 0.421, 0.7863, 0.412], ["V", "2i", 0.2522, 0.5998, 0.7682], ["P", "2i", 0.1906, 0.6288, 0.1348], ["P", "2i", 0.2879, 0.1492, 0.2873], ["O", "2i", -0.0031, 0.7548, 0.2378], ["O", "2i", 0.0055, 0.2041, 0.2263], ["O", "2i", 0.0543, 0.4826, 0.1317], ["O", "2i", 0.2042, 0.1006, 0.4431], ["O", "2i", 0.2399, 0.5433, 0.6098], ["O", "2i", 0.2689, 0.6865, 0.9831], ["O", "2i", 0.4417, 0.2886, 0.2932], ["O", "2i", 0.4748, 0.575, 0.1959], ["O", "2i", 0.4717, 0.0162, 0.1895]], "relaxed_in": "r²SCAN", "starting_structure": "a guess, made by putting other elements into another crystal's structure, and relaxing or resizing it with learned potentials"}, "ground_state": {"method": "r²SCAN", "program": "our DFT code", "energy_above_hull_meV_per_atom": 0, "magnetic_order": "none"}, "notes_on_the_results": {"notes": ["Charges from +1 to −1 were calculated, in a supercell of 81 atoms whose images lie 10.8 Å apart. There, at one mean-value k-point, away from Γ, VASP relaxed eleven defect structures with PBEsol, and then, with r²SCAN, the best at each charge that the defect held. A relaxation stops, often at its first step in the second functional, once it is predicted to gain under 4 meV more in the first or 8 meV in the second, and that gain is counted. One that runs out of steps may have up to 50 meV left. The size correction (after Kumagai and Oba) uses a static permittivity of 8.5 to 15.4 by axis. Of three sites it is on the one that is lowest at a charge of +1, by 0.11 and 0.28 eV in PBEsol. Its other charges were started only there, and on another site its levels may differ. Of the nine sites that O has, only three were calculated.", "VASP then ran HSE06 on two of the defect's structures and on the perfect cell, with the atoms held. Those are the states that were stable in r²SCAN or might become so, and the hybrid hasn't tested any other charge. The valence-band top is the perfect cell's highest level, moved by r²SCAN's step from its k-point to the true top, and the gap of 3.2 eV is HSE06's by our DFT code.", "As the Fermi level rises through the gap, the defect's charge goes from +1 to 0. (+1/0) lies 2.09 eV above the valence-band top and 1.13 eV below the conduction-band bottom. No negative state was found to be stable in the gap (but no starting structure put a second electron into the first one's distortion).", "Counting from the valence-band top, the study from r²SCAN's energies, in the same gap, has (+1/0) at 2.22 eV. That study's energy at a charge of 0 isn't plain r²SCAN's, whose self-interaction tends to spread a carrier. The trapped electron's energy is taken from its orbital, as calculated in the same structure without that carrier.", "At a charge of +1, it has 1 P at 1.61 Å, where O had 1 P at 1.51 Å and 1 V at 2.21 Å (of which 1 V is now 2.49 Å away). At a charge of 0, with one unpaired electron and 86% of the atoms' spin on one V, it has 1 P at 1.60 Å, where O had 1 P at 1.51 Å and 1 V at 2.21 Å (of which 1 V is now 2.57 Å away).", "At a charge of 0, HSE06 leaves a force of 1.0 eV/Å, net of any in the perfect cell, on an atom, so that state might gain up to some tenths of an eV by relaxing. With self-interaction taken out, the study in r²SCAN traps an electron 1.00 eV from the conduction-band bottom, at a charge of 0. Methods can differ by half an eV or more on such a carrier, even on one structure.", "At a charge of −1 the extra electrons spread widely from each of the search's usual starting structures that settled in PBEsol, whose conduction band lies too low. So three distorted starting structures were relaxed again at a k-point where that band lies 0.09 eV higher. None gave a settled structure with those electrons localised in the gap. A DX centre isn't ruled out."], "on_the_method": {"known_error": "Twenty donors' levels were 0.13 eV from measured ones on average, but the eight deeper than 0.1 eV were 0.3 off and the worst 1.2."}}, "run_times": {"this_property": ["Our DFT code, r²SCAN single point (27 atoms, 36 k-points): 8 s on 16 vCPUs (Intel Xeon).", "Our DFT code, HSE06 single point with band energies (27 atoms, 36 k-points, bands at 3 k-points): 7.8 min on 32 vCPUs (Intel Xeon).", "Our DFT code, r²SCAN single point with band energies (27 atoms, 63 k-points, bands at 4 k-points): 11 s on 16 vCPUs (Intel Xeon).", "Our DFT code, r²SCAN DFPT Γ-point phonons, permittivity and Born charges with their ground state (27 atoms, 48 k-points, further k-points of its own for the field's response): 2.3 min on 16 vCPUs (Intel Xeon).", "pydefect, finite-size charge corrections, 14 runs: 2 to 4 s each on 4 vCPUs, summing to 39 s.", "Its runs, timed or not, include those on the perfect crystal, and the semilocal search for the defect's structures."]}}